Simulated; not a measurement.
{"formula": "Sr4Ca3Ag", "space_group": "P4/mmm", "property": "electric field gradients and quadrupole couplings", "method": {"name": "r²SCAN", "program": "dft", "known_error": "In our tests on 74 crystals, none a known magnet or with a U, 83 quadrupole couplings lay typically 10% from the measured ones, but small ones can be far off, and in four salts with nearly degenerate d orbitals Fe's Mössbauer splittings were mostly 1.6 to 3 times too large."}, "notes": ["The gradients are for atoms at rest. Vzz is the tensor's principal value of largest size. A coupling is the size of eQVzz/h, for the isotope's tabulated quadrupole moment Q (Stone, IAEA, INDC(NDS)-0833, 2021). A site's number counts its element's sites in the structure's order.", "The gradients are those of the magnetic state, whose order, uneven filling of the orbitals or slight distortion can give a site a gradient or an asymmetry that the structure's symmetry forbids. Where it makes a site's atoms differ, the largest is given. An NQR line leaves out the hyperfine field of that order, which would split it."], "caution": "Some of these results are doubtful; see the notes after them.", "structure": {"cell": {"a": 4.03, "c": 21.763}, "sites": [["Sr", "2g", 0, 0, 0.1377], ["Sr", "2g", 0, 0, 0.4144], ["Ca", "1c", 0.5, 0.5, 0], ["Ca", "2h", 0.5, 0.5, 0.2753], ["Ag", "1d", 0.5, 0.5, 0.5]], "relaxed_in": "r²SCAN", "starting_structure": "a calculated one from the Alexandria database"}, "values": {"sites": {"Sr1": {"Vzz_1e21_V_per_m2": -0.85, "asymmetry": 0.0, "isotope": "87Sr", "quadrupole_coupling_size_MHz": 6.29, "highest_NQR_line_MHz": 1.05}, "Sr2": {"Vzz_1e21_V_per_m2": 1.06, "asymmetry": 0.0, "isotope": "87Sr", "quadrupole_coupling_size_MHz": 7.79, "highest_NQR_line_MHz": 1.3}, "Ca1": {"Vzz_1e21_V_per_m2": 0.21, "asymmetry": 0.0, "Vzz_axis": "along c", "isotope": "43Ca", "quadrupole_coupling_size_MHz": 0.206, "highest_NQR_line_MHz": 0.044}, "Ca2": {"Vzz_1e21_V_per_m2": 0.17, "asymmetry": 0.0, "Vzz_axis": "along c", "isotope": "43Ca", "quadrupole_coupling_size_MHz": 0.165, "highest_NQR_line_MHz": 0.035}, "Ag": {"Vzz_1e21_V_per_m2": -1.39, "asymmetry": 0.0}}}, "ground_state": {"method": "r²SCAN", "program": "dft", "energy_above_hull_meV_per_atom": 50, "magnetic_order": "ferromagnetic", "kind_of_order_is_decided_in_this_method": false}, "notes_on_the_results": {"notes": ["At Ca1, a coarser mesh of k-points changes the gradient by 19%.", "At Ca2, a coarser mesh of k-points changes the gradient by 6%.", "At Sr1, Sr2 and Ag, a coarser mesh of k-points may change the gradient by up to a quarter, or by 0.04 × 10²¹ V/m² where it is small.", "The remaining notes are on the crystal's structure and ground state.", "The magnetic order is undecided, since a rougher run with opposed spins, which are slight within the atomic spheres, ended near or below parallel spins and wasn't followed up. DFT often gives a metal weak moments that the real one lacks, so this one's may not be real."]}, "run_times": {"this_property": ["r²SCAN single point with electric field gradients, 2 runs (8 atoms, spin-polarised): 40 s (484 k-points) and 2.0 min (1,200 k-points) on 16 vCPUs (AMD EPYC)."]}}